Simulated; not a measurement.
{"formula": "C13H11ClF2N2O3", "space_group": "P-1", "property": "band gap", "method": {"name": "HSE06, without phonons or spin–orbit coupling, but for the values that name the coupling", "program": "dft", "known_error": ""}, "notes": ["HSE06's band edges were sought on its k-mesh, at points where the ground state's bands lie at or near their edges, and where its own levels pointed to a narrower gap. So a place that symmetry doesn't fix is usually taken from those bands, and is only rough.", "Coordinates of k are in the reciprocal axes of the conventional cell."], "structure": {"cell": {"a": 6.046, "b": 8.402, "c": 13.112, "alpha": 91.31, "beta": 99.81, "gamma": 105.03}, "sites": [["C", "2i", 0.0194, 0.2701, 0.0664], ["C", "2i", 0.0417, 0.2409, 0.5486], ["C", "2i", 0.0538, 0.4703, 0.8276], ["C", "2i", 0.1524, 0.4818, 0.1909], ["C", "2i", 0.1164, 0.3257, 0.4554], ["C", "2i", 0.1954, 0.6939, 0.9593], ["C", "2i", 0.2309, 0.5607, 0.9043], ["C", "2i", 0.3103, 0.0978, 0.854], ["C", "2i", 0.377, 0.7915, 0.0397], ["C", "2i", 0.3854, 0.2019, 0.3948], ["C", "2i", 0.4129, 0.0603, 0.3256], ["C", "2i", 0.4679, 0.0157, 0.8369], ["C", "2i", 0.4664, 0.8784, 0.7645], ["H", "2i", -0.0254, 0.3646, 0.4091], ["H", "2i", 0.0569, 0.1692, 0.0257], ["H", "2i", 0.1062, 0.8665, 0.4754], ["H", "2i", -0.015, 0.3255, 0.5961], ["H", "2i", 0.0737, 0.3656, 0.784], ["H", "2i", 0.1318, 0.0753, 0.8151], ["H", "2i", 0.1834, 0.2021, 0.5953], ["H", "2i", 0.27, 0.4299, 0.4752], ["H", "2i", 0.2871, 0.8112, 0.7318], ["H", "2i", 0.3949, 0.5287, 0.9212], ["H", "2i", 0.4459, 0.2081, 0.1958], ["O", "2i", 0.1658, 0.2052, 0.3858], ["O", "2i", 0.3294, 0.914, 0.0946], ["O", "2i", 0.4461, 0.705, 0.5522], ["N", "2i", 0.1903, 0.3565, 0.1404], ["N", "2i", 0.4108, 0.22, 0.9325], ["Cl", "2i", 0.3802, 0.5917, 0.2862], ["F", "2i", 0.2019, 0.9515, 0.2889], ["F", "2i", 0.4597, 0.025, 0.6125]], "relaxed_in": "r²SCAN+rVV10", "starting_structure": "a measured one from the Crystallography Open Database"}, "values": {"band_gap_eV": 3.57, "gap_type": "indirect, but nearly direct", "valence_top_at": "zone-boundary point k = (0.5, −0.5, 0)", "conduction_bottom_at": "near k = (−0.28, 0.25, 0.5)", "least_direct_gap_eV": 3.58, "least_direct_gap_at": "near k = (0.35, −0.32, 0.02)", "band_gap_with_spin_orbit_eV": 3.57}, "ground_state": {"method": "r²SCAN+rVV10", "program": "dft", "energy_above_hull_meV_per_atom": 314, "band_gap_eV": 2.85, "magnetic_order": "none"}, "notes_on_the_results": {"notes": ["Spin–orbit coupling doesn't change the gap in r²SCAN on this structure, and so is taken not to change HSE06's.", "The remaining notes are on the crystal's structure and ground state.", "Its volume ends 10% smaller and its cell's c ends 7% shorter than in the measured structure from which it began. The calculation leaves out thermal and zero-point expansion."]}, "run_times": {"this_property": ["HSE06 single point with band energies (64 atoms, 18 k-points, bands at 9 k-points): 55 s on 32 vCPUs (Intel Xeon).", "r²SCAN single point, 2 runs (64 atoms): 20 s (18 k-points) and 38 s (72 k-points) on 16 vCPUs (Intel Xeon).", "r²SCAN single point with band energies, 2 runs (64 atoms, 18 k-points): 20 s (bands at 56 k-points) and 39 s (bands at 54 k-points) on 16 vCPUs.", "r²SCAN+SOC single point with band energies (64 atoms, 18 k-points, with a search for the band edges over many further k-points): 42 s on 16 vCPUs (Intel Xeon).", "Together these used 72 vCPU-minutes.", "Of these, the runs added for a study of the band edges with spin–orbit coupling (methods run: r²SCAN, r²SCAN+SOC) used 42 vCPU-minutes.", "A calculation may also rest on runs that weren't added for it."]}}